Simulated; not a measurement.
{"formula": "SrNiAlSi2", "space_group": "I-4m2", "property": "optical response and colour of a metal", "method": {"name": "r²SCAN", "program": "dft", "known_error": "In our tests on 21 metals, its reflectance near 633 nm missed the measured one by 4 percentage points in the median, but by 19 to 28 in copper, TiN and AuAl₂, and in an earlier test by 38 in VN."}, "notes": ["The spectrum is that of independent particles, without local fields or spin–orbit coupling. The free electrons' damping isn't calculated, but taken as 0.1 eV. The transitions between bands are smeared by 0.1 eV, and their lifetimes, which would smooth peaks and dips, are left out.", "A reflectance is a flat surface's at normal incidence, and the colour is that of its mirror reflection in daylight. They and ε are means over polarisations. The film is free-standing and has that mean ε, and the sunlight is AM1.5G. The sphere is far smaller than the wavelength, and a value for a range is a mean over photon energy. The dip is the lowest clear local minimum from 390 to 750 nm, and its place is only rough.", "The lowest plasmon is taken as the first energy at which ε₁ rises through zero with an ε₂ under 2, or under 5 if that zero is sharp. The strongest peak of energy loss can lie far higher. Over 8 eV ε₁ often grazes zero, so the plasmon can be many eV wide, and another zero could have counted. Its energy hasn't been tested against measurement."], "values": {"unscreened_plasma_energy_of_free_electrons_eV": 4.1, "least_unscreened_plasma_energy_over_polarisations_eV": 3.16, "polarisation_of_plasmon_and_onset": "across c", "lowest_plasmon_eV": 15.22, "interband_onset_eV": 0.42, "reflectance_percent": {"450 nm": 43, "550 nm": 48, "633 nm": 44, "650 nm": 44}, "permittivity_at_633_nm": {"ε1": 7.8, "ε2": 16}, "dip_in_reflectance": {"wavelength_nm": 460, "reflectance_percent": 42}, "interband_ε2": {"0.5 eV": 4.5, "0.75 eV": 21, "1 eV": 21, "1.25 eV": 14, "1.5 eV": 17, "2 eV": 17, "3 eV": 14, "5 eV": 10}, "colour_CIELAB": {"L*": 74, "a*": -3, "b*": 4, "C*": 5}, "sunlight_absorbed_by_an_opaque_piece_percent": 51, "daylight_through_a_10_nm_film_percent": 26, "width_of_hyperbolic_range_eV": 0.0, "absorption_of_a_small_sphere_in_water_um2_per_um3": {"400 to 700 nm": 14, "700 to 1350 nm": 7.1}, "mean_interband_ε2_from_800_to_2500_nm": 17}, "structure": {"cell": {"a": 4.104, "c": 10.445}, "sites": [["Sr", "2a", 0, 0, 0], ["Ni", "2c", 0, 0.5, 0.25], ["Al", "2d", 0, 0.5, 0.75], ["Si", "4e", 0, 0, 0.3799]], "relaxed_in": "r²SCAN", "starting_structure": "a calculated one from the Alexandria database"}, "ground_state": {"method": "r²SCAN", "program": "dft", "energy_above_hull_meV_per_atom": 64, "magnetic_order": "none"}, "notes_on_the_results": {"notes": ["The free electrons' plasma energy is 4.10 eV (4.5 across c and 3.2 along c). The plasmon is given for light polarised across c, where the crystal conducts best. That polarisation's ε₁ first rises through zero at 1.33 eV, but with an ε₂ of 11 that is too damped to count as a plasmon. The lowest zero that is sharp, or has little loss, is the plasmon at 15.22 eV.", "Up to 8 eV, the mean ε₂ of the transitions between bands has local peaks of 24 at 0.9 eV and 18 at 2.2 eV. For light polarised across c, the ε₂ of the transitions between bands first reaches 1 at 0.42 eV. A clear window, in which it stays under 1 just above the plasmon, is looked for only where the plasmon lies under 5 eV.", "At 633 nm, depending on the polarisation, it reflects 41% across c and 51% along c, a contrast of 10 points.", "Between 0.5 and 5 eV, a small sphere of it in water absorbs with its most prominent peak at 1.30 eV, where its cross-section for each volume is 9.4 μm² per μm³ and ε is −1.3 + 11i for the polarisation that absorbs most. By 5 eV that cross-section has risen further, to 49. The sphere's plasmon needs ε₁ near −3.5 and a small ε₂.", "From 0.54 eV to 1.33 eV, ε₁ is negative for one polarisation and positive for another, and that is the widest of several such stretches. But to count as hyperbolic it has to be larger in size than ε₂ in both, and no such range is 0.05 eV wide. Within that stretch it comes nearest at 0.58 eV, where ε is −18 + 26i across c and 5.7 + 8.0i along c."]}, "run_times": {"this_property": ["r²SCAN single point with independent-particle optics (5 atoms, 864 k-points, 57 bands, k·p interpolation between the k-points): 50 s on 4 vCPUs (Intel Xeon)."]}}